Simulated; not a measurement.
{"formula": "V8Fe", "space_group": "I4/mmm", "property": "optical response and colour of a metal", "method": {"name": "r²SCAN", "program": "dft", "known_error": "In our tests on 21 metals, its reflectance near 633 nm missed the measured one by 4 percentage points in the median, but by 19 to 28 in copper, TiN and AuAl₂, and in an earlier test by 38 in VN."}, "notes": ["The spectrum is that of independent particles, without local fields or spin–orbit coupling. The free electrons' damping isn't calculated, but taken as 0.1 eV. The transitions between bands are smeared by 0.1 eV, and their lifetimes, which would smooth peaks and dips, are left out.", "A reflectance is a flat surface's at normal incidence, and the colour is that of its mirror reflection in daylight. They and ε are means over polarisations. The film is free-standing and has that mean ε, and the sunlight is AM1.5G. The sphere is far smaller than the wavelength, and a value for a range is a mean over photon energy. The dip is the lowest clear local minimum from 390 to 750 nm, and its place is only rough.", "These are the figures of the magnetic order that is given, and can change much with that order. The plasma energy and colour can be far off if the moments are false.", "The lowest plasmon is taken as the first energy at which ε₁ rises through zero with an ε₂ under 2, or under 5 if that zero is sharp. The strongest peak of energy loss can lie far higher. Over 8 eV ε₁ often grazes zero, so the plasmon can be many eV wide, and another zero could have counted. Its energy hasn't been tested against measurement.", "The remaining notes are on the crystal's structure and ground state.", "r²SCAN puts the magnetic metals Cr, Fe and Co too low in energy beside many of their compounds, so one that has been made can seem unstable, most of all where that element is among its competing phases.", "r²SCAN can give a metal moments that are too large, or that the real one lacks, and can choose the wrong order."], "values": {"unscreened_plasma_energy_of_free_electrons_eV": 5.41, "least_unscreened_plasma_energy_over_polarisations_eV": 4.79, "polarisation_of_plasmon_and_onset": "along c", "lowest_plasmon_eV": 10.56, "interband_onset_eV": null, "reflectance_percent": {"450 nm": 53, "550 nm": 56, "633 nm": 58, "650 nm": 59}, "permittivity_at_633_nm": {"ε1": -0.56, "ε2": 26}, "dip_in_reflectance": {"wavelength_nm": 420, "reflectance_percent": 53}, "interband_ε2": {"0.5 eV": 80, "0.75 eV": 49, "1 eV": 39, "1.25 eV": 33, "1.5 eV": 28, "2 eV": 26, "3 eV": 23, "5 eV": 8.6}, "plasmonic_quality_−ε1/ε2_at_633_nm": 0.02, "colour_CIELAB": {"L*": 80, "a*": 1, "b*": 3, "C*": 3}, "sunlight_absorbed_by_an_opaque_piece_percent": 36, "daylight_through_a_10_nm_film_percent": 18, "width_of_hyperbolic_range_eV": 0.0, "absorption_of_a_small_sphere_in_water_um2_per_um3": {"400 to 700 nm": 11, "700 to 1350 nm": 4.4}, "mean_interband_ε2_from_800_to_2500_nm": 42}, "structure": {"cell": {"a": 8.884, "c": 2.951}, "sites": [["V", "8h", 0.3361, 0.3361, 0], ["V", "8i", 0.333, 0, 0], ["Fe", "2a", 0, 0, 0]], "relaxed_in": "r²SCAN", "starting_structure": "a calculated one from the Open Quantum Materials Database"}, "ground_state": {"method": "r²SCAN", "program": "dft", "energy_above_hull_meV_per_atom": 2, "magnetic_order": "ferrimagnetic"}, "notes_on_the_results": {"notes": ["The free electrons' plasma energy is 5.41 eV (4.8 across c and 6.5 along c). The plasmon is given for light polarised along c, where the crystal conducts best. That polarisation's ε₁ first rises through zero at 2.49 eV, but with an ε₂ of 22 that is too damped to count as a plasmon. The lowest zero that is sharp, or has little loss, is the plasmon at 10.56 eV.", "Up to 8 eV, the mean ε₂ of the transitions between bands has local peaks of 28 at 3.5 eV and 5.7 at 7.2 eV. For light polarised along c, the ε₂ of the transitions between bands is already over 1 at 0.3 eV, the lowest energy that is looked at, so no onset is given. A clear window, in which it stays under 1 just above the plasmon, is looked for only where the plasmon lies under 5 eV.", "At 633 nm, by axis, ε is 0.20 + 26i across c and −2.1 + 26i along c.", "The absorption of a small sphere of it in water has no strong, clear peak between 0.5 and 5 eV, but rises to 34 μm² per μm³ by 5 eV. The sphere's plasmon needs ε₁ near −3.5 and a small ε₂.", "From 1.89 eV to 2.48 eV, ε₁ is negative for one polarisation and positive for another. But to count as hyperbolic it has to be larger in size than ε₂ in both, and no such range is 0.05 eV wide. Within that stretch it comes nearest at 2.28 eV, where ε is 1.1 + 24i across c and −1.1 + 23i along c."]}, "run_times": {"this_property": ["r²SCAN single point with independent-particle optics (9 atoms, 768 k-points, 384-point k-mesh for the optics, 146 bands, k·p interpolation between the k-points, spin-polarised): 3.5 min on 4 vCPUs (AMD EPYC)."]}}